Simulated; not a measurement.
{"formula": "SbHCl6", "space_group": "P-1", "property": "refractive index and optical absorption", "method": {"name": "r²SCAN+rVV10 by independent particles, moved to HSE06's gap, without excitons, local fields, phonons or spin–orbit coupling", "program": "dft", "known_error": "In our tests on 54 crystals with direct gaps over 1.2 eV, it missed the refractive index measured below the gap by 3% on average, while Abbe numbers were about a quarter too high, and absorption near the edge was often only half the measured."}, "notes": ["Local fields would lower the index and the absorption most for light polarised perpendicular to its chains. If p, d or f levels of Sb form a band edge, spin–orbit coupling mixes them, which can brighten a weak or forbidden transition, though not one that parity forbids, and can shrink the spread between polarisations.", "The onsets share the error of HSE06's gap. In our tests on 31 oxides and halides of Zn, Cd, Ga, In, Ge, Sn or Sb, HSE06's gap was nearly always narrower than the measured one, by 0.55 eV on average.", "The remaining notes are on the crystal's structure and ground state.", "The gap of a halide in r²SCAN+rVV10 is typically 25 to 35% too narrow, by our tests."], "structure": {"cell": {"a": 6.254, "b": 6.242, "c": 6.979, "alpha": 86.75, "beta": 59.88, "gamma": 59.07}, "sites": [["Sb", "1a", 0, 0, 0], ["H", "1d", 0.5, 0, 0], ["Cl", "2i", 0.1451, 0.2373, 0.754], ["Cl", "2i", 0.195, 0.0667, 0.2149], ["Cl", "2i", 0.471, 0.6168, 0.7485]], "relaxed_in": "r²SCAN+rVV10", "starting_structure": "a calculated one from the Alexandria database"}, "values": {"refractive_index_at_long_wavelengths": 1.87, "electronic_permittivity": 3.51, "refractive_index_at_589_nm": 1.93, "refractive_index_at_589_nm_by_polarisation": {"at 34° from c": 1.86, "at 48° from b": 1.9, "at 54° from a": 2.02}, "birefringence_at_long_wavelengths": 0.139, "birefringence_at_589_nm": 0.158, "abbe_number": 19, "onset_of_direct_absorption_at_1_per_μm_eV": 3.35, "onset_above_band_gap_eV": 0.1, "onset_of_direct_absorption_at_10_per_μm_eV": 3.62, "direct_absorption_at_589_nm_per_μm": 0, "efficiency_of_an_ideal_solar_cell_0.5_μm_thick_by_direct_absorption_percent": 1.9}, "ground_state": {"method": "r²SCAN+rVV10", "program": "dft", "energy_above_hull_meV_per_atom": 19, "magnetic_order": "none"}, "notes_on_the_results": {"notes": ["Every transition is moved up by 0.93 eV, which makes the least direct gap 3.32 eV, as in HSE06. The band gap in HSE06 is 3.25 eV, and without phonons nothing is absorbed between the two.", "The transition across r²SCAN+rVV10's least direct gap, at Γ, is forbidden or nearly so: its Kane energy 2|p|²/m is under 0.01 eV. No transition at that point up to 3.0 eV higher has a mean Kane energy of 1 eV.", "Some polarisation reaches 1 per μm at 3.34 eV, and at 3.50 eV all of them do, a spread of 0.16 eV. The first polarisation lies at 35° from b and the last at 35° from c, 87° apart.", "Up to 10 eV, the mean ε₂, smoothed by 0.1 eV, has peaks of 1.8 at 3.8 eV, 7.9 at 7.4 eV and 6.3 at 9.1 eV."]}, "run_times": {"this_property": ["HSE06 single point with band energies (8 atoms, 60 k-points, bands at 9 k-points): 22 s on 16 vCPUs (Intel Xeon).", "r²SCAN+rVV10 single point with independent-particle optics (8 atoms, 80 k-points, 40-point k-mesh for the optics, 66 bands, k·p interpolation between the k-points): 41 s on 4 vCPUs (Intel Xeon).", "r²SCAN+rVV10 single point with independent-particle optics (8 atoms, 80 k-points, 1 k-point for the optics, 15 empty bands): 23 s on 4 vCPUs (Intel Xeon).", "Together these used 10 vCPU-minutes."]}}